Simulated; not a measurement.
{"material": "GaN with Ca on 16.7% of the cation sites and Ge on 16.7% of the cation sites, stress-free", "wanted": "its permittivity, stiffness and piezoelectric constants", "series": ["GaN with 8 Ca on cation sites and 8 X on cation sites, in a cell of 48 formula units, stress-free: the element X changes", "GaN with 8 X on cation sites and 8 Ge on cation sites, in a cell of 48 formula units, stress-free: the element X changes", "GaN with n Ca on cation sites and n Ge on cation sites, in a cell of 48 formula units, stress-free: the number n changes"], "method": "Plane-wave PAW DFT in our DFT code, at 0 K, in a neutral periodic cell of 48 formula units, Ga32Ca8Ge8N48, with a smooth cutoff centred at 570 eV (510 in HSE06). Structures were searched with the learned potential PET-MAD, and relaxed on the forces of r²SCAN+rVV10. The cations are in one fixed quasi-random arrangement. The cell's a and c are relaxed, and it keeps its hexagonal shape. Values in r²SCAN, PBEsol, LDA and HSE06 are each relaxed again in that functional, on its own lattice. Gaps are between the last filled and the first empty level on four k-points that include Γ, after a search for lower electronic states. Optical permittivities and Born charges are by perturbation theory, on k-points that our DFT code refines. The ions' harmonic response, the stiffness and the Berry phases are by finite differences on a shifted 2×2×2 k-mesh, and in HSE06 on those four points.", "definitions": "Permittivities are relative and at fixed strain, stiffnesses are at fixed field, and piezoelectric constants are the proper ones. All are those of one domain, with no part from moving walls, hopping defects or a change of phase. Axis 3 is c, from a cation to the anion that it bonds along c, and the tensors are averaged about it. d33f = e33/C33 and e31f = e31 − e33·C13/C33 are a clamped film's, kt² = e33²/(e33² + ε₀·ε33·C33), and the sound speed is the longitudinal one at open circuit. The effective polar frequency is that at which one vibration with all the Born charges' strength would give the ions' part of the permittivity. The shifts are means along axis 3, for a field or a strain along it, and linearity is tested only there. Coordinations are Hoppe's effective ones.", "known_errors": ["Mean errors of r²SCAN+rVV10 against measurements at room temperature, with marks that were set beforehand: undoped wurtzites' stiffness, 5% on 15 values (mark 10%); undoped wurtzites' piezoelectric constants, 17% on 6 values (mark 20%); undoped wurtzites' static permittivity, 8% on 5 values (mark 15%); d33 in wurtzite alloys other than AlScN, 57% on 4 values (mark 30%), which misses; their gain in d33, 37% on 6 changes with doping (mark 50%); wurtzites' optical permittivity, 12% on 11 values (mark 10%) and 37% on 5 changes with doping (mark 50%), which misses.", "For GaN alone, the sizes were off by these amounts: static permittivity +0 to +1% (2 values); stiffness −2 to +5% (5 values); optical permittivity +1% (1 value).", "Most alloys' measured values are films' or resonators', and laboratories differ by up to about half, so that error may not all be the method's. Strained films, GaN's piezoelectric constants and hosts other than AlN, GaN and ZnO weren't checked against measurements.", "Against denser k-meshes, in three alloys, the semilocal permittivities, stiffnesses and e33 moved by 0.2% at most, and the shears' e by under 2%.", "In 8 polar cells VASP, along our DFT code's patterns of shifts, differed on average by 12.6% in the ions' part of ε33, 1.2% in e33 and 0.3% in C33.", "In 12 nitride alloys, the standard deviation between two or three quasi-random arrangements was 0 to 8% in e33, 1 to 12% in d33f and 0 to 5% in ε33."], "phases": {"wurtzite": {"static_permittivity_33": {"r²SCAN+rVV10": 11.67, "r²SCAN": 11.82, "PBEsol": 12.45, "LDA": 11.92, "HSE06": 11.38}, "static_permittivity_11": {"r²SCAN+rVV10": 10.7, "r²SCAN": 10.79, "PBEsol": 11.4, "LDA": 10.96, "HSE06": 10.3}, "optical_permittivity_33": {"r²SCAN+rVV10": 5.73, "r²SCAN": 5.72, "PBEsol": 6.32, "LDA": 6.11, "HSE06": 5.29}, "optical_permittivity_11": {"r²SCAN+rVV10": 5.63, "r²SCAN": 5.62, "PBEsol": 6.19, "LDA": 6.0, "HSE06": 5.21}, "e33_C_per_m2": {"r²SCAN+rVV10": 0.86, "r²SCAN": 0.77, "PBEsol": 0.84, "LDA": 0.94, "HSE06": 0.77}, "e31_C_per_m2": {"r²SCAN+rVV10": -0.46, "r²SCAN": -0.42, "PBEsol": -0.44, "LDA": -0.48, "HSE06": -0.43}, "e15_C_per_m2": {"r²SCAN+rVV10": -0.32, "r²SCAN": -0.29, "PBEsol": -0.31, "LDA": -0.34, "HSE06": -0.29}, "d33_pm_per_V": {"r²SCAN+rVV10": 4.7, "r²SCAN": 4.3, "PBEsol": 4.9, "LDA": 5.2, "HSE06": 4.2}, "d31_pm_per_V": {"r²SCAN+rVV10": -2.3, "r²SCAN": -2.1, "PBEsol": -2.4, "LDA": -2.5, "HSE06": -2.1}, "d15_pm_per_V": {"r²SCAN+rVV10": -4.5, "r²SCAN": -4.0, "PBEsol": -4.5, "LDA": -4.7, "HSE06": -3.8}, "d33f_pm_per_V": {"r²SCAN+rVV10": 3.05, "r²SCAN": 2.78, "PBEsol": 3.17, "LDA": 3.31, "HSE06": 2.74}, "e31f_C_per_m2": {"r²SCAN+rVV10": -0.76, "r²SCAN": -0.69, "PBEsol": -0.74, "LDA": -0.83, "HSE06": -0.7}, "thickness_coupling_kt2_percent": {"r²SCAN+rVV10": 2.5, "r²SCAN": 2.0, "PBEsol": 2.4, "LDA": 2.8, "HSE06": 2.1}, "C33_GPa": {"r²SCAN+rVV10": 281, "r²SCAN": 277, "PBEsol": 265, "LDA": 283, "HSE06": 282}, "C11_GPa": {"r²SCAN+rVV10": 274, "r²SCAN": 272, "PBEsol": 260, "LDA": 277, "HSE06": 279}, "C12_GPa": {"r²SCAN+rVV10": 123, "r²SCAN": 118, "PBEsol": 115, "LDA": 125, "HSE06": 119}, "C13_GPa": {"r²SCAN+rVV10": 99, "r²SCAN": 96, "PBEsol": 95, "LDA": 103, "HSE06": 97}, "C44_GPa": {"r²SCAN+rVV10": 73, "r²SCAN": 73, "PBEsol": 69, "LDA": 72, "HSE06": 77}, "sound_speed_along_c_km_per_s": {"r²SCAN+rVV10": 7.3, "r²SCAN": 7.26, "PBEsol": 7.1, "LDA": 7.25, "HSE06": 7.31}, "gap_eV": {"r²SCAN+rVV10": 1.3, "r²SCAN": 1.29, "PBEsol": 0.91, "LDA": 1.1, "HSE06": 2.15}, "lattice_constants_A": {"r²SCAN+rVV10": [3.267, 5.264], "r²SCAN": [3.275, 5.276], "PBEsol": [3.272, 5.271], "LDA": [3.24, 5.222], "HSE06": [3.274, 5.269]}, "what_explains_them_in_r²SCAN+rVV10": {"c_over_a": 1.611, "mean_u": 0.3797, "least_and_most_buckling_of_a_column_A": [0.29, 0.75], "volume_per_cation_site_A3": 24.33, "density_g_per_cm3": 5.411, "by_element": {"Ga": {"coordination": 3.9, "bond_A": 1.95, "bader_charge_e": 1.64, "born_charge_11_33_e": [2.69, 2.77], "shift_against_N_pm_per_MV_per_cm": 0.28, "shift_against_N_pm_per_percent_of_strain": 0.63}, "Ca": {"coordination": 4.0, "bond_A": 2.261, "bader_charge_e": 1.45, "born_charge_11_33_e": [2.18, 2.27], "shift_against_N_pm_per_MV_per_cm": 0.36, "shift_against_N_pm_per_percent_of_strain": 2.47}, "Ge": {"coordination": 3.9, "bond_A": 1.88, "bader_charge_e": 2.03, "born_charge_11_33_e": [3.12, 3.21], "shift_against_N_pm_per_MV_per_cm": 0.24, "shift_against_N_pm_per_percent_of_strain": 0.65}, "N": {"coordination": 3.5, "bond_A": 1.947, "bader_charge_e": -1.68, "born_charge_11_33_e": [-2.68, -2.76]}}, "largest_shear_stress_that_the_held_shape_leaves_GPa": 1.0, "effective_polar_frequency_11_33_per_cm": [501, 478], "ions'_part_of_the_permittivity_33": {"linear": 5.94, "between fields of ±1 MV/cm": 5.94}, "with_the_ions_clamped": {"e33_C_per_m2": -0.76, "C33_GPa": 390}, "ions'_part_of_e33_C_per_m2": {"linear": 1.62, "between strains of ±0.5%": 1.62}}}}, "changes": {"from": "GaN, stress-free", "the wurtzite phase's static permittivity along c": {"r²SCAN+rVV10": 1.13, "r²SCAN": 1.19, "PBEsol": 1.26, "LDA": 1.22, "HSE06": 1.1, "methods_agree_on_the_sign": "yes"}, "the wurtzite phase's e33, in C/m²": {"r²SCAN+rVV10": 0.07, "r²SCAN": 0.04, "PBEsol": 0.09, "LDA": 0.13, "HSE06": 0.0, "methods_agree_on_the_sign": "too close to tell"}, "the wurtzite phase's d33 with its plane clamped, in pm/V": {"r²SCAN+rVV10": 1.09, "r²SCAN": 0.96, "PBEsol": 1.21, "LDA": 1.33, "HSE06": 0.82, "methods_agree_on_the_sign": "yes"}, "the wurtzite phase's thickness coupling kt², in %": {"r²SCAN+rVV10": 0.9, "r²SCAN": 0.6, "PBEsol": 0.9, "LDA": 1.1, "HSE06": 0.5, "methods_agree_on_the_sign": "yes"}, "the wurtzite phase's C33, in GPa": {"r²SCAN+rVV10": -123, "r²SCAN": -122, "PBEsol": -117, "LDA": -126, "HSE06": -119, "methods_agree_on_the_sign": "yes"}}, "r²SCAN+rVV10_structure_of_the_wurtzite_phase": {"cell_A": [[9.801, 0.0, 0.0], [0.0, 11.317, 0.0], [0.0, 0.0, 10.527]], "fractional_positions": {"Ga": "0.9957 0.9992 0.9982; 0.1726 0.2446 0.0007; 0.0029 0.1574 0.2488; 0.9983 0.9996 0.5014; 0.1639 0.2565 0.5021; 0.9987 0.1691 0.7483; 0.1626 0.4186 0.7434; 0.9885 0.6670 0.2534; 0.1623 0.9159 0.2501; 0.9994 0.4993 0.5066; 0.9960 0.6641 0.7450; 0.1560 0.9100 0.7484; 0.3327 0.1615 0.2532; 0.5012 0.4191 0.2549; 0.5029 0.2539 0.4970; 0.3312 0.5016 0.0135; 0.5002 0.7359 0.9995; 0.5101 0.9185 0.2575; 0.5160 0.7524 0.4998; 0.5103 0.9053 0.7497; 0.8396 0.2537 0.9954; 0.6694 0.1661 0.2549; 0.6699 0.0021 0.5045; 0.8365 0.2458 0.5000; 0.6683 0.1743 0.7424; 0.8384 0.4150 0.7445; 0.6681 0.4961 0.0038; 0.8287 0.9192 0.2606; 0.6717 0.4996 0.5006; 0.8323 0.7545 0.5081; 0.6743 0.6632 0.7454; 0.8376 0.9263 0.7469", "Ca": "0.1629 0.4061 0.2417; 0.3299 0.9908 0.9919; 0.3337 0.9963 0.4909; 0.3341 0.1613 0.7394; 0.5078 0.4225 0.7579; 0.3347 0.6905 0.7529; 0.6574 0.0159 0.9900; 0.8245 0.7570 0.9851", "Ge": "0.9999 0.4975 0.9964; 0.1631 0.7396 0.0039; 0.1493 0.7491 0.4969; 0.5009 0.2620 0.0092; 0.3363 0.6660 0.2525; 0.3252 0.4981 0.5055; 0.8328 0.4159 0.2491; 0.6710 0.6663 0.2577", "N": "0.9945 0.9925 0.1882; 0.1662 0.2185 0.1797; 0.0018 0.1653 0.4352; 0.1650 0.4254 0.4519; 0.0047 0.0066 0.6847; 0.1438 0.2620 0.6834; 0.0058 0.1683 0.9374; 0.1624 0.4171 0.9523; 0.9717 0.5090 0.1761; 0.1661 0.7411 0.1904; 0.9957 0.6621 0.4391; 0.1397 0.8966 0.4296; 0.9980 0.5016 0.6912; 0.1360 0.7548 0.6681; 0.0209 0.6488 0.9351; 0.1392 0.8872 0.9380; 0.3366 0.9907 0.2190; 0.5049 0.2526 0.1937; 0.3318 0.1942 0.4337; 0.4956 0.4299 0.4416; 0.3317 0.9637 0.7092; 0.5194 0.2477 0.6703; 0.3495 0.1894 0.9521; 0.4965 0.4203 0.9779; 0.3497 0.5137 0.1992; 0.5053 0.7414 0.1990; 0.3228 0.6676 0.4370; 0.5280 0.9050 0.4354; 0.3162 0.5028 0.6766; 0.5322 0.7506 0.6733; 0.3232 0.6635 0.9698; 0.5080 0.8832 0.9297; 0.6707 0.0037 0.2052; 0.8362 0.2582 0.1880; 0.6712 0.1700 0.4373; 0.8380 0.4146 0.4288; 0.6692 0.0053 0.6914; 0.8370 0.2516 0.6860; 0.6629 0.2109 0.9305; 0.8425 0.4213 0.9384; 0.6739 0.5022 0.1989; 0.8231 0.7507 0.2077; 0.6738 0.6614 0.4341; 0.8349 0.9176 0.4476; 0.6970 0.5085 0.6759; 0.8367 0.7543 0.6961; 0.6433 0.6425 0.9276; 0.8437 0.9392 0.9222"}}, "run_times": ["one phase's search with PET-MAD, and its r²SCAN+rVV10 relaxations in our DFT code, 2 runs (96 atoms): 173 to 202 s each on 8 vCPUs (AMD EPYC, Intel Xeon).", "r²SCAN+rVV10 relaxations and responses to fields and strains, for 1 phase, in our DFT code (96 atoms): 5,739 s on 16 vCPUs (Intel Xeon 6975P-C).", "the phases relaxed again in r²SCAN, in our DFT code, with steps from PET-MAD (96 atoms): 67 s on 8 vCPUs (Intel Xeon).", "r²SCAN relaxations and responses to fields and strains, for 1 phase, in our DFT code (96 atoms): 7,230 s on 16 vCPUs (AMD EPYC 9755).", "the phases relaxed again in PBEsol, in our DFT code, with steps from PET-MAD (96 atoms): 44 s on 8 vCPUs (AMD EPYC 9755).", "PBEsol relaxations and responses to fields and strains, for 1 phase, in our DFT code (96 atoms): 3,633 s on 16 vCPUs (AMD EPYC).", "the phases relaxed again in LDA, in our DFT code, with steps from PET-MAD (96 atoms): 60 s on 8 vCPUs (AMD EPYC).", "LDA relaxations and responses to fields and strains, for 1 phase, in our DFT code (96 atoms): 3,102 s on 16 vCPUs (Intel Xeon).", "HSE06 relaxations and responses to fields and strains, for 1 phase, in our DFT code (96 atoms): 13,259 s on 16 vCPUs (AMD EPYC)."]}